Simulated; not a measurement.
{"formula": "Cu2SnS2", "space_group": "Pm", "property": "lattice thermal conductivity", "of": {"temperature_K": 300}, "method": {"name": "the phonons' Boltzmann equation with three-phonon, four-phonon and isotope scattering, and wave-like tunnelling between branches, on forces from r²SCAN", "program": "The DFT code, phono3py 4.13 and FourPhonon 1.3, with our own scripts for the force constants", "known_error": "In our tests near 300 K, some in PBEsol, crystals that were too anharmonic for this method or had imaginary modes came out at 0.3 to 4 times the measured value."}, "notes": ["The crystal is taken as perfectly ordered, and any mixing of its elements on one kind of site, as in a solid solution, would usually lower the conductivity, and greatly if their masses differ widely.", "An element's sites are numbered in the order in which the structure lists them.", "Wavevectors q are in the reciprocal axes of the conventional cell.", "The values leave out spin–orbit coupling.", "The remaining notes are on the crystal's structure and ground state.", "r²SCAN puts Cu's and Ag's filled d levels too high, so such a compound's gap is typically 0.6 to 1.1 eV too narrow, and can close."], "caution": "Some of these results are doubtful; see the notes after them.", "values": {"conductivity_W_per_m_K": null}, "structure": {"cell": {"a": 4.289, "b": 3.869, "c": 6.351, "beta": 109.23}, "sites": [["Cu", "1a", 0, 0, 0], ["Cu", "1b", 0.359, 0.5, 0.9006], ["Sn", "1a", 0.6546, 0, 0.4091], ["S", "1a", 0.4754, 0, 0.7646], ["S", "1b", 0.2089, 0.5, 0.2111]], "relaxed_in": "r²SCAN", "starting_structure": "a calculated one from the Alexandria database"}, "ground_state": {"method": "r²SCAN", "program": "dft", "energy_above_hull_meV_per_atom": 108, "magnetic_order": "none"}, "notes_on_the_results": {"notes": ["The conductivity isn't settled, since in displacements as large as thermal motion's at 300 K the cubic forces are 31.8% of the harmonic ones, and we trust force constants of the lattice at rest only up to 30%. The fitted force constants give no imaginary phonon.", "Its phonons' widths are on average 37.2% of their frequencies, counting none as over 100%, where we trust this perturbation theory only up to 8%. Without four-phonon scattering, whose calculated rates are unsure once they are so high, the mean width would be 24.7%. The solution itself came to 0.38 W/(m K), as a mean over directions. That and the figures below may be far off, and count as no values. In our tests, crystals that were too anharmonic mostly came out at 0.4 to 0.9 times their measured conductivities, but CuI at 4 times. The force constants were fitted to the forces in 238 randomly displaced supercells, with Born charges found by perturbation theory with r²SCAN.", "By direction, the solution came to 0.28 W/(m K) along a, 0.50 along b and 0.34 along c.", "The heat capacity is 1.96 MJ/(m³ K). In displacements as large as classical thermal motion's, the cubic forces are 32% of the harmonic ones. The strongest bonds set that figure, which says little of a loosely held atom. Over all the modes, most of which carry little heat, the phonons' widths are on average 37.2% of their frequencies, and would be 24.7% without four-phonon scattering. Four-phonon collisions make 43% of the scattering of those that carry the heat.", "Half of the heat is carried by phonons below 33 cm⁻¹, and nine tenths below 233, in a spectrum that reaches 330 and whose widest gap runs from 157 to 182. Half is carried by free paths of over 0.80 nm, in modes that hold 1.3% of the heat capacity. Half is carried by phonons that are faster than 1.5 km/s, and half by those that live longer than 0.64 ps. These medians follow whichever modes still carry the heat, so more scattering can raise them.", "By frequency, in steps of 50 cm⁻¹ from zero, the shares of the heat are 64, 13, 6, 1, 8 and 4%, with 3% above 300. By branch, counted from the lowest at each wavevector, the first 6 carry 19, 30, 18, 4, 3 and 2%, and the other 9 together 24%.", "These are the 8 modes with the largest shares of the heat on this mesh of 2,805 wavevectors, each with its number of equivalent wavevectors, its frequency, speed and lifetime, and their joint share: branch 2 at q = (0, 0, 1/11), ×2, 11 cm⁻¹, 2.2 km/s, 18 ps, 3.6%; branch 3 at q = (1/15, 0, 0), ×2, 18 cm⁻¹, 3.3 km/s, 6.0 ps, 3.0%; branch 2 at q = (1/15, 0, 0), ×2, 9 cm⁻¹, 2.1 km/s, 12 ps, 2.4%; branch 3 at q = (0, 0, 1/11), ×2, 17 cm⁻¹, 3.4 km/s, 4.8 ps, 2.3%; branch 1 at q = (0, 1/17, 1/11), ×4, 11 cm⁻¹, 1.8 km/s, 8.1 ps, 1.9%; branch 2 at q = (0, 1/17, 0), ×2, 8 cm⁻¹, 1.7 km/s, 15 ps, 1.9%; branch 1 at q = (0, 1/17, 0), ×2, 5 cm⁻¹, 1.2 km/s, 31 ps, 1.9%; branch 1 at q = (1/15, 0, 0), ×2, 7 cm⁻¹, 1.3 km/s, 21 ps, 1.7%. The modes nearest Γ also stand for the longer waves that the mesh misses, so their shares, and those of the lowest frequencies, depend on the mesh. The four-phonon rates are sampled at random, so the lifetime and share of a mode that is scattered mostly that way can be far off.", "It would be 36% higher without four-phonon scattering, the same with one isotope of each element, and the same by relaxation times, which treat every collision as resisting the flow. Tunnelling between modes gives 68% of it, or 0.26 W/(m K), which is left out of the shares of the heat above. Our own correction for the longest sound waves, which phono3py's mesh samples poorly, gives 4% of the conductivity. In grains of 100 nm, whose walls scatter every phonon, it is 0.37 W/(m K), or 97% as much. That includes 0.26 W/(m K) of tunnelling, which was calculated again with the walls' scattering added to the modes' widths. Of the heat in those grains, tunnelling aside, half is carried below 38 cm⁻¹ and nine tenths below 238, and the lowest three branches carry 65%. With tunnelling, the conductivity within such a grain is 0.27 W/(m K) along a, 0.50 along b and 0.33 along c. Tunnelling isn't calculated again for the mean values without four-phonon scattering and with one isotope of each element, but is held at 0.26 W/(m K).", "By the fitted force constants, the lowest optical mode at Γ is 41 cm⁻¹, moving the atoms mostly along b, with 57% of its kinetic energy on Cu (52% on Cu2), 22% on S (17% on S1) and 21% on Sn; and the lowest mode of the waves that double the cell, at q = (0, 1/2, 1/2), is 19 cm⁻¹, with 69% of its kinetic energy on Cu (69% on Cu1), 18% on Sn and 13% on S. Under 40 cm⁻¹ the fit can be off by tens of cm⁻¹, and can hide a weak instability. A mode can be low because its atoms are heavy, so these shares needn't show which atom is held most loosely.", "At 300 K its phonons are strongly damped. Heat then also shifts their frequencies, which is left out, and can change the value by a third or more.", "A separate calculation of its harmonic spectrum, by frozen waves, found no imaginary mode at its own wavevectors."]}, "run_times": {"this_property": ["Drawing of randomly displaced supercells: 1 s on 4 vCPUs (Intel Xeon).", "r²SCAN single point, 8 runs (30 atoms): from 9 s (16 k-points) to 22 s (3×3×3 k-mesh) on 16 vCPUs, summing to 2.0 min.", "r²SCAN single point, 234 runs: from 8 s (20 atoms, 18 k-points) to 49 s (30 atoms, 12 k-points) on 4 vCPUs, summing to 83 min.", "r²SCAN DFPT permittivity and Born charges with their ground state (5 atoms, 400 k-points, 1,344-point k-mesh for the density and further k-points of its own for the field's response): 49 s on 16 vCPUs (Intel Xeon).", "phono3py and FourPhonon, phonon Boltzmann transport with three-phonon scattering and randomly sampled four-phonon processes, after a fit of force constants to given forces (5 atoms, 2,805 three-phonon q-points): 5.5 min on 16 vCPUs (AMD EPYC).", "Together these used 7.8 vCPU-hours."]}}